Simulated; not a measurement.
{"formula": "Ba2Pd2Sn", "space_group": "C2/c", "property": "plasma frequency and Fermi velocity", "method": {"name": "r²SCAN", "program": "The DFT code and BoltzTraP2 26.3.1", "known_error": "In our tests on 28 metals, its plasma frequencies missed the measured ones by 13% in the median and were mostly too high, most of all in the magnets Fe and FeSn, at 1.7 and 2.6 times the measured."}, "notes": ["BoltzTraP2 interpolated the bands from 1543 irreducible k-points. The sums over the Fermi surface are at 300 K, without spin–orbit coupling. The plasma frequency is Drude's, unscreened. All electrons are taken to have one mean free path λ, which isn't calculated. Correlations that make electrons heavier are left out."], "caution": "The crystal's structure or ground state is in some doubt; see the notes after the results.", "values": {"plasma_frequency_eV": 2.22, "rms_fermi_velocity_1e5_m_per_s": 2.83, "resistivity_times_mean_free_path_1e-16_ohm_m2": 31.1, "lowest_plasma_frequency_eV": 1.71, "highest_plasma_frequency_eV": 2.59, "resistivity_times_mean_free_path_along_best_axis_1e-16_ohm_m2": 25.0, "resistivity_times_mean_free_path_along_worst_axis_1e-16_ohm_m2": 43.8}, "structure": {"cell": {"a": 10.638, "b": 6.248, "c": 8.676, "beta": 103.37}, "sites": [["Ba", "8f", 0.1475, 0.1409, 0.1447], ["Pd", "8f", 0.1312, 0.369, 0.4984], ["Sn", "4e", 0, 0.6239, 0.25]], "relaxed_in": "r²SCAN", "starting_structure": "a calculated one from the Alexandria database"}, "ground_state": {"method": "r²SCAN", "program": "dft", "energy_above_hull_meV_per_atom": 44, "magnetic_order": "none"}, "notes_on_the_results": {"notes": ["The plasma frequency is 2.59 eV at 11° from [10−1], 2.28 at 23° from the normal to the ab plane and 1.71 along b, with a root mean square of 2.22. On their own k-mesh, these sums have 0.67 states per eV and atom at the Fermi level.", "The resistivity times λ is 25.0 × 10⁻¹⁶ Ω m² at 10° from a, 29.8 at 10° from the normal to the ab plane and 43.8 along b, with a harmonic mean of 31.1.", "The remaining notes are on the crystal's structure and ground state.", "The crystal lies 44 meV per atom above another structure of this formula, one built by analogy with a form of Sr₂Pd₂Al, in space group Fdd2."]}, "run_times": {"this_property": ["r²SCAN single point with band energies, 8 runs (10 atoms, 192 k-points): from 19 s (bands at 85 k-points) to 38 s (bands at 320 k-points) on 16 vCPUs (Intel Xeon), summing to 4.2 min.", "BoltzTraP2, band interpolation and Boltzmann transport, 4 runs (10 atoms, 4 bands): from 2 s (85 irreducible k-points) to 8 s (1,543 irreducible k-points) on 4 vCPUs (AMD EPYC), summing to 15 s.", "Together these used 67 vCPU-minutes."]}}